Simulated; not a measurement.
{"formula": "La2CoSn4", "space_group": "Amm2", "property": "plasma frequency and Fermi velocity", "method": {"name": "r²SCAN", "program": "The DFT code and BoltzTraP2 26.3.1", "known_error": "In our tests on 28 metals, its plasma frequencies missed the measured ones by 13% in the median and were mostly too high, most of all in the magnets Fe and FeSn, at 1.7 and 2.6 times the measured."}, "notes": ["BoltzTraP2 interpolated the bands from 426 irreducible k-points. The sums over the Fermi surface are at 300 K, without spin–orbit coupling. The plasma frequency is Drude's, unscreened. All electrons are taken to have one mean free path λ, which isn't calculated. Correlations that make electrons heavier are left out.", "These are the figures of the magnetic order that is given, and can change much with that order.", "The remaining notes are on the crystal's structure and ground state.", "r²SCAN puts the magnetic metals Cr, Fe and Co too low in energy beside many of their compounds, so one that has been made can seem unstable, most of all where that element is among its competing phases.", "r²SCAN can give a metal moments that are too large, or that the real one lacks, and can choose the wrong order."], "caution": "The crystal's structure or ground state is in some doubt; see the notes after the results.", "structure": {"cell": {"a": 4.536, "b": 4.572, "c": 17.931}, "sites": [["La", "2a", 0, 0, 0], ["La", "2b", 0.5, 0, 0.211], ["Co", "2a", 0, 0, 0.7958], ["Sn", "2a", 0, 0, 0.3623], ["Sn", "2a", 0, 0, 0.6541], ["Sn", "2b", 0.5, 0, 0.551], ["Sn", "2b", 0.5, 0, 0.8605]], "relaxed_in": "r²SCAN", "starting_structure": "a calculated one from the Materials Project"}, "values": {"plasma_frequency_eV": 2.06, "rms_fermi_velocity_1e5_m_per_s": 3.3, "resistivity_times_mean_free_path_1e-16_ohm_m2": 41.4, "lowest_plasma_frequency_eV": 1.31, "highest_plasma_frequency_eV": 2.95, "resistivity_times_mean_free_path_along_best_axis_1e-16_ohm_m2": 21.6, "resistivity_times_mean_free_path_along_worst_axis_1e-16_ohm_m2": 81.3}, "ground_state": {"method": "r²SCAN", "program": "dft", "energy_above_hull_meV_per_atom": 6, "magnetic_order": "antiferromagnetic"}, "notes_on_the_results": {"notes": ["The plasma frequency is 2.95 eV along a, 1.54 along b and 1.31 along c, with a root mean square of 2.06. On their own k-mesh, these sums have 0.40 states per eV and atom at the Fermi level.", "The resistivity times λ is 21.6 × 10⁻¹⁶ Ω m² along a, 72.4 along b and 81.3 along c, with a harmonic mean of 41.4.", "The remaining notes are on the crystal's structure and ground state.", "In its magnetic order, a distortion shifts atoms by up to 0.03 Å, which is averaged out in the structure that is given."]}, "run_times": {"this_property": ["r²SCAN single point with band energies, 5 runs (14 atoms, 288 k-points, spin-polarised): from 76 s (bands at 63 k-points) to 4.6 min (bands at 426 k-points) on 16 vCPUs (AMD EPYC), summing to 14 min.", "BoltzTraP2, band interpolation and Boltzmann transport, 3 runs (14 atoms, 14 bands): from 3 s (63 irreducible k-points) to 6 s (426 irreducible k-points) on 4 vCPUs (AMD EPYC), summing to 13 s.", "Together these used 3.9 vCPU-hours."]}}